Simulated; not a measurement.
{"formula": "P2S7", "space_group": "P2_1/c", "property": "band gap under pressure", "method": {"name": "r²SCAN+rVV10, from cells of slightly less and more volume with the shape and atoms relaxed, at 0 K", "program": "dft", "known_error": "In our tests of r²SCAN on nine mostly stiff crystals without moments, the gap's dE/d ln V was on average 1.0 eV from the measured one and its dE/dP 7 meV per GPa, though a soft crystal's error per GPa can be many times that."}, "notes": ["Its molecules, chains or layers are only weakly bound to one another, so the modulus, and any slope per GPa, is rough.", "The remaining notes are on the crystal's structure and ground state.", "The gap in r²SCAN+rVV10 is typically 20 to 30% too narrow, by our tests."], "values": {"gap_slope_with_pressure_meV_per_GPa": -90.4, "gap_slope_with_log_volume_eV": 1.1, "least_direct_gap_slope_with_log_volume_eV": 1.13, "hydrostatic_bulk_modulus_GPa": 12.1}, "structure": {"cell": {"a": 6.506, "b": 10.755, "c": 12.64, "beta": 93.64}, "sites": [["P", "4e", 0.02, 0.1824, 0.1005], ["P", "4e", 0.3432, 0.7059, 0.8197], ["S", "4e", 0.0325, 0.6461, 0.8224], ["S", "4e", 0.0766, 0.2204, 0.9414], ["S", "4e", 0.1533, 0.6571, 0.1058], ["S", "4e", 0.2336, 0.0708, 0.1548], ["S", "4e", 0.2875, 0.6205, 0.3942], ["S", "4e", 0.404, 0.7404, 0.6605], ["S", "4e", 0.4476, 0.0969, 0.6187]], "relaxed_in": "r²SCAN+rVV10", "starting_structure": "a calculated one from the Materials Project"}, "ground_state": {"method": "r²SCAN+rVV10", "program": "dft", "energy_above_hull_meV_per_atom": 0, "band_gap_eV": 2.26, "magnetic_order": "none"}, "notes_on_the_results": {"notes": ["With 2% less and more volume (steps of 0.02 in ln V), and the shape and atoms relaxed, the pressure changes by +0.26 and −0.22 GPa, which is a bulk modulus of 12.1 GPa. Each 1% of volume changes a by 0.25%, b by 0.47% and c by 0.29%, and the angles too.", "The r²SCAN+rVV10 gap changes by −22 meV when squeezed and by +22 meV when stretched, so dE/d ln V is 1.10 eV and dE/dP is −90.4 meV per GPa.", "The least direct gap changes by −23 meV when squeezed and by +23 meV when stretched, so its dE/d ln V is 1.13 eV and its dE/dP is −93.1 meV per GPa."]}, "run_times": {"this_property": ["r²SCAN+rVV10 relaxation in a fixed cell, 7 runs (36 atoms, 54 k-points): from 21 s (1 step) to 3.0 min (9 steps) on 16 vCPUs, summing to 7.8 min.", "r²SCAN+rVV10 single point with band energies, 3 runs (36 atoms, 12 k-points, bands at 24 k-points): 14 to 20 s each on 16 vCPUs (AMD EPYC), summing to 50 s.", "Together these used 2.3 vCPU-hours."]}}